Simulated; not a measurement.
{"formula": "PrH2I", "space_group": "R-3m", "property": "band gap", "method": {"name": "HSE06, without phonons or spin–orbit coupling, but for the values that name the coupling", "program": "our DFT code", "known_error": "In our tests on six semiconductors with 4f electrons in the core, HSE06's gap was narrower than the measured one, mostly an edge of absorption, by 0.35 eV on average and by up to 0.6."}, "notes": ["HSE06's band edges were sought on its k-mesh, at points where the ground state's bands lie at or near their edges, and where its own levels pointed to a narrower gap. So a place that symmetry doesn't fix is usually taken from those bands, and is only rough.", "Real 4f levels can lie within the gap, and absorb light below it.", "Coordinates of k are in the reciprocal axes of the conventional cell.", "The remaining notes are on the crystal's structure and ground state.", "Pr is calculated as trivalent, with its 4f electrons held in the core, so their moment and levels are left out. Its PAW file is pslibrary's, regenerated with an added f projector that was set by agreement with VASP.", "The ground state's values with spin–orbit coupling are our DFT code's without it, plus the changes that VASP finds in r²SCAN, since our DFT code can't add it with our PAW files that hold 4f electrons in the core."], "values": {"band_gap_eV": 2.41, "gap_type": "indirect", "valence_top_at": "Γ", "conduction_bottom_at": "near k = (0.1, 0.1, 0)", "least_direct_gap_eV": 2.69, "least_direct_gap_at": "Γ", "band_gap_with_spin_orbit_eV": 2.39, "least_direct_gap_with_spin_orbit_eV": 2.64}, "structure": {"cell": {"a": 4.037, "c": 33.88}, "sites": [["Pr", "6c", 0, 0, 0.117], ["H", "6c", 0, 0, 0.1869], ["H", "6c", 0, 0, 0.4555], ["I", "6c", 0, 0, 0.282]], "relaxed_in": "r²SCAN+rVV10", "starting_structure": "a calculated one, made by putting other elements into a structure from the Materials Project or the Crystallography Open Database and relaxing it with the learned potential PET-OMat"}, "ground_state": {"method": "r²SCAN+rVV10", "program": "our DFT code", "energy_above_hull_meV_per_atom": 0, "band_gap_eV": 2.02, "band_gap_with_spin_orbit_eV": 2.0, "magnetic_order_without_4f_moments": "none"}, "notes_on_the_results": {"notes": ["The gap with spin–orbit coupling is HSE06's, less the 0.02 eV that the coupling takes from the gap in VASP's r²SCAN on this structure. That is only an estimate. The least direct gap with it is estimated in the same way. The coupling can't be added in our DFT code, since our PAW files with 4f electrons in the core are only scalar-relativistic."]}, "run_times": {"this_property": ["Our DFT code, HSE06 single point with band energies (8 atoms, 100 k-points, bands at 2 k-points): 71 s on 16 vCPUs (Intel Xeon)."]}}